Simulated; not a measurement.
{"formula": "Yb2RuH6", "space_group": "Fm-3m", "property": "dielectric response", "method": {"name": "r²SCAN perturbation theory, at 0 K", "program": "dft", "known_error": "In our tests against measurements, in r²SCAN, electronic permittivities were typically 5% off (81 crystals)."}, "notes": ["HSE06, or a U, can also open a gap in a crystal that is really a metal, and an insulator's response then doesn't apply to it.", "The remaining notes are on the crystal's structure and ground state.", "r²SCAN binds trivalent Yb too weakly, by about 0.6 eV for each Yb atom beyond its usual error, and divalent YbCl₂ by 0.4, in our tests against measurement."], "caution": "The crystal's structure or ground state is in some doubt; see the notes after the results.", "values": {"static_permittivity": null, "electronic_permittivity": null, "ionic_permittivity": null, "refractive_index": null, "principal_refractive_indices": null, "birefringence": null, "reflectance_below_the_gap": null, "electronic_polarisability_Å3_per_formula_unit": null, "static_permittivity_tensor": null, "electronic_permittivity_tensor": null, "born_charges_e": null, "infrared_active_frequencies_cm-1": null, "permittivity_that_each_adds": null, "other_optical_frequencies_cm-1": null, "highest_polar_longitudinal_frequency_cm-1": null}, "structure": {"cell": {"a": 7.127}, "sites": [["Yb", "8c", 0.25, 0.25, 0.25], ["Ru", "4a", 0, 0, 0], ["H", "24e", 0.2407, 0, 0]], "relaxed_in": "r²SCAN", "starting_structure": "a calculated one from the Materials Project"}, "ground_state": {"method": "r²SCAN", "program": "dft", "energy_above_hull_meV_per_atom": 0, "magnetic_order": "none"}, "notes_on_the_results": {"notes": ["No permittivity is given. In r²SCAN the crystal has no gap, so it screens a steady field completely.", "The crystal has no gap in r²SCAN, and a separate run found one of 1.62 eV in HSE06. In our tests on eight semiconductors of Ru or Ir, HSE06's gaps were 0.3 eV wider than measured on average, and r²SCAN's were the nearer in six. That gap is without spin–orbit coupling, which could narrow or close it.", "The remaining notes are on the crystal's structure and ground state.", "r²SCAN puts ytterbium's filled 4f states too high, which often closes a gap. In that functional the crystal's electrons nearly fill whole bands, so the real one may well be a semiconductor."]}}